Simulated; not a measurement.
{"step": "Al(CH3CH(CH2)CH3)3Cl* + Ta(CH3)3Cl* → Al(CH3CH(CH2)CH3)2Cl* + Ta(CH3CH(CH2)CH3)(CH3)3Cl*", "abbreviations": {"CH3CH(CH2)CH3": "isobutyl, C4H9"}, "face": "Al₃Ta(110)", "about": "Part of a network of reactions for the thermal atomic layer deposition of Al3Ta on itself. The slab was cut from the crystal at rev-vdW-DF2's lattice (a = 3.846, c = 8.550 Å), and is 8.1 Å thick, with its lowest 57% of atoms held and Al outermost. In rev-vdW-DF2 it had the lowest surface energy of 23 endings of 9 low-index faces that aren't polar, each in its smallest cell, at chemical potentials midway between those of the film's equilibria with its two neighbouring solids. In rev-vdW-DF2's tests of this slab with Cl, CO and an adatom, a finer k-mesh than the energies' moved an energy of adsorption by up to 0.01 eV (0.7%), a wider cell (where the site was the same) by 0.01 eV (0.6%), and more held layers by 0.04 eV (2.3%), where the percentages are of those energies' mean size.", "method": "Plane-wave PAW DFT in our DFT code. rev-vdW-DF2 made the structures and vibrations, from starts that learned potentials proposed, and r²SCAN+rVV10, optB88-vdW and RPBE are single points on those structures. optB88-vdW is close kin to rev-vdW-DF2, so their agreement shows little, and RPBE has no dispersion, so it binds large fragments too weakly. A star marks what is adsorbed. Each fragment is alone in its cell on a clean face, where a film that grows is crowded and rough. Energies are electronic, with no zero-point energy unless they say so. The slab is Al88Ta24, with its lowest 64 atoms held, in a cell of 1.86 nm² by 30 Å, with a dipole correction. Its k-mesh is 2×2 shifted for structures and 3×3 shifted for energies, which are extrapolated from a Gaussian smearing of 0.2 eV. Each energy had a search for lower electronic states. rev-vdW-DF2's also tested for a magnet, and the other methods have spin only where it found one. Wavenumbers are with the slab held still, so by the reduced mass the stretch of a bond to one of its atoms is too low, by up to about half where that atom is much the lighter. Reactants and products are each at their lowest found, and apart, from runs that aren't among those timed here. Atoms count as bonded within 1.22 times the sum of their covalent radii plus 0.1 Å, and hollows of different stacking aren't told apart.", "search": "The learned potential PET-MAD began 18 scans and 40 guesses with the bonds half made, and refined the lowest, which it also tried at 24 other places. Another learned potential climbed from 32 copies of the lowest tops. DFT tried 4 of the lowest paths, and a lower one may exist. Moves between sites and conformers are taken to be faster than the step. One calculator jumped between all these structures, which is the likely cause of any warning on its trajectory's energy.", "known_errors": ["Against 15 barriers of small molecules on Ru, Rh, Ir and NiAl, derived from measurements (three are those of functionals that match molecular beams, one of them RPBE), the mean absolute error was 0.41 eV (46% of the mean size) in rev-vdW-DF2, 0.50 (55%) in r²SCAN+rVV10, 0.35 (39%) in optB88-vdW and 0.16 (18%) in RPBE. On average rev-vdW-DF2 put the 7 from the gas 0.56 eV (77%) too low, the 5 splittings on the surface 0.29 eV (31%) too low and the 3 recombinations 0.28 eV (22%) too high. In rev-vdW-DF2, 29 differences between them of over 0.2 eV (0.87 on average) were 58% off, and 86% had the right sign. So rev-vdW-DF2 missed our pass mark (0.2 eV and 25%, with differences under 50% off and 85% right in sign). RPBE met it. Trends between faces are barely tested. No measured case had a halogen, a precursor or a large ligand, or was on Mo or a silicide.", "In all 26 whole reactions that were checked against tabulated enthalpies (of metal halides, carbonyls and RuO₄), all four methods put the way from the gaseous precursor to the film too far uphill, by a mean 1.6 to 1.9 eV a molecule (47% to 57% of the mean size). Their spread doesn't show this error, and how it's shared among the steps is unknown.", "A random 162 steps were searched again on PET-MAD alone, about three times as hard and from another seed. In rev-vdW-DF2 its top was over 0.1 eV lower (about 14% of a typical barrier) in 24, and that much higher in 11. Only 10 of the lower ones were converged saddles that lead to the products, and those were at most 0.5 eV lower.", "As a test of the program alone, VASP made r²SCAN+rVV10 single points on the same structures for 1099 steps of smaller fragments without spin. Its barriers differed from our DFT code's by a mean 0.004 eV (0.6% of their mean size), and by at most 0.03."], "outcome": "The top is a saddle that was converged on DFT's forces, with a negative curvature along its mode. DFT relaxations from its two sides gave the structures before and after it. Those could stop at 0.05 eV/Å, so either may be a shelf and no true minimum.", "top_above_the_reactants_eV": {"rev-vdW-DF2": 2.47, "r²SCAN+rVV10": 2.52, "optB88-vdW": 2.43, "RPBE": 2.93, "range": "0.50 eV, 19% of their mean size (0.09 eV without RPBE)"}, "reaction_energy_eV": {"rev-vdW-DF2": 0.62, "r²SCAN+rVV10": 0.51, "optB88-vdW": 0.78, "RPBE": 1.11, "range": "0.60 eV, 79% of their mean size (0.27 eV without RPBE)", "signs": "agree"}, "rates": {"about": "By transition-state theory, at kT/h over the highest in free energy of the top and the two sides, with no tunnelling, diffusion or count of equivalent paths. Where two fragments meet, a constant is per site, and is to be multiplied by both coverages. The adsorbate's atoms vibrate harmonically on a rigid slab, with imaginary modes and those under 50 cm⁻¹ raised to that, which understates the entropy of what is loosely bound.", "°C": [200, 300, 400], "forward": {"rev-vdW-DF2_zero_point_change_to_the_top_eV": 0.08, "rev-vdW-DF2_prefactor_over_the_top_at_300_°C_per_s": "4.7e+11", "log10_rate_constant_per_s": {"rev-vdW-DF2": [-15.5, -10.7, -7.4], "r²SCAN+rVV10": [-16.0, -11.2, -7.8], "optB88-vdW": [-15.0, -10.4, -7.1], "RPBE": [-20.3, -14.8, -10.8], "range": [5.3, 4.4, 3.7], "range_without_RPBE": [1.0, 0.8, 0.7]}}, "backward": {"rev-vdW-DF2_zero_point_change_to_the_top_eV": -0.01, "rev-vdW-DF2_prefactor_over_the_top_at_300_°C_per_s": "7.4e+12", "log10_rate_constant_per_s": {"rev-vdW-DF2": [-6.7, -3.2, -0.8], "r²SCAN+rVV10": [-8.5, -4.7, -2.1], "optB88-vdW": [-4.6, -1.5, 0.7], "RPBE": [-6.4, -3.0, -0.6], "range": [3.9, 3.2, 2.8], "range_without_RPBE": [3.9, 3.2, 2.8]}}}, "in_rev-vdW-DF2": {"apart": {"Al(CH3CH(CH2)CH3)3Cl*": "Cl to 1 Al", "Ta(CH3)3Cl*": "Ta to 4 Al and 1 Ta; C to 1 Al (×3); Cl to 1 Al", "Al(CH3CH(CH2)CH3)2Cl*": "Al to 2 Al and 1 Ta; C to 1 Al; Cl to 1 Al", "Ta(CH3CH(CH2)CH3)(CH3)3Cl*": "Ta to 4 Al and 1 Ta; C to 1 Al (×2); Cl to 1 Al"}, "along_the_path": {"before": {"eV_against_the_top_on_the_structures_mesh": -2.22, "parting_Al1–C28_Å": 2.0, "forming_C28–Ta42_Å": 5.99, "bonded": "Cl to 1 Al (×2); Ta to 4 Al and 1 Ta; C to 1 Al (×3)"}, "top": {"eV_against_the_top_on_the_structures_mesh": 0.0, "parting_Al1–C28_Å": 2.39, "forming_C28–Ta42_Å": 2.58, "bonded": "Cl to 1 Al (×2); Ta to 4 Al and 1 Ta; C to 1 Al (×2)"}, "after": {"eV_against_the_top_on_the_structures_mesh": -0.44, "parting_Al1–C28_Å": 4.22, "forming_C28–Ta42_Å": 2.25, "bonded": "Ta to 3 Al and 1 Ta; C to 1 Al (×2); Cl to 1 Al"}}, "at_the_top": {"bonds_to_the_slab_Å": {"Cl41–Al(s)": [2.5], "Ta42–Al(s)": [2.76, 2.83, 3.32, 3.41], "Ta42–Ta(s)": [3.04], "C43–Al(s)": [2.09], "C47–Al(s)": [2.18], "Cl55–Al(s)": [2.28]}, "own_bonds_Å": {"Al1–C2": 1.99, "C2–C5": 1.54, "C5–C7": 1.53, "C5–C11": 1.53, "Al1–C15": 1.99, "C15–C18": 1.55, "C18–C20": 1.53, "C18–C24": 1.53, "Al1–C28": 2.39, "C28–C31": 1.53, "C31–C33": 1.53, "C31–C37": 1.54, "Al1–Cl41": 2.28, "C28–Ta42": 2.58, "Ta42–C43": 2.51, "Ta42–H44": 2.27, "Ta42–C47": 2.42, "Ta42–C51": 2.28, "Ta42–Cl55": 2.67}, "bader_charge_e": -1.96, "bader_charges_e": {"Al1": 2.21, "C2": -0.67, "C5": 0.09, "C7": 0.02, "C11": 0.03, "C15": -0.66, "C18": 0.08, "C20": 0.02, "C24": 0.02, "C28": -0.63, "C31": 0.08, "C33": 0.02, "C37": -0.01, "Cl41": -0.87, "Ta42": 1.38, "C43": -0.76, "C47": -0.7, "C51": -0.38, "Cl55": -0.77}, "work_function_eV": {"clean": 4.01, "with_it": 4.1}, "d_band_centre_of_the_bonded_atoms_when_clean_eV": 0.47, "largest_move_of_a_slab_atom_Å": 0.22, "wavenumbers_cm-1": "346i 19 24 34 39 41 55 62 66 67 82 85 95 103 107 112 115 120 139 151 152 155 178 183 187 204 211 215 219 234 239 242 249 258 261 269 274 294 309 321 335 338 344 347 358 371 381 386 390 401 412 414 422 432 445 535 550 588 604 622 638 649 657 674 683 715 758 802 803 808 891 893 898 923 928 933 938 941 943 948 996 1013 1052 1060 1081 1131 1142 1145 1158 1164 1166 1174 1186 1198 1211 1250 1264 1274 1293 1298 1306 1309 1324 1332 1342 1347 1349 1353 1362 1366 1374 1388 1394 1401 1404 1409 1419 1427 1429 1431 1433 1437 1440 1440 1448 1450 1450 1451 1455 2741 2774 2807 2862 2872 2887 2890 2911 2912 2918 2919 2921 2925 2927 2953 2954 2960 2962 2964 2971 2976 2978 2981 2985 2989 2990 2994 2996 2996 2997 2997 3012 3023 3033 3046 3088", "structure_Å": "Al1 0.00 0.00 4.11; C2 1.40 -0.22 5.50; H3 0.87 -0.12 6.47; H4 1.82 -1.24 5.52; C5 2.56 0.80 5.48; H6 3.03 0.78 4.47; C7 2.05 2.23 5.72; H8 1.56 2.30 6.70; H9 1.33 2.55 4.95; H10 2.88 2.95 5.71; C11 3.64 0.44 6.50; H12 3.22 0.45 7.52; H13 4.48 1.15 6.47; H14 4.04 -0.57 6.31; C15 -1.59 1.07 4.64; H16 -1.14 1.75 5.40; H17 -2.30 0.45 5.22; C18 -2.33 1.92 3.59; H19 -2.14 1.50 2.57; C20 -3.85 1.91 3.78; H21 -4.25 0.89 3.73; H22 -4.11 2.33 4.77; H23 -4.36 2.51 3.01; C24 -1.80 3.36 3.59; H25 -0.72 3.40 3.41; H26 -2.00 3.83 4.57; H27 -2.29 3.97 2.81; C28 -0.19 -2.04 2.88; H29 0.61 -2.10 3.63; H30 -0.14 -1.31 2.07; C31 -1.55 -2.65 3.23; H32 -1.78 -3.43 2.47; C33 -1.51 -3.35 4.60; H34 -2.46 -3.86 4.80; H35 -1.37 -2.59 5.39; H36 -0.70 -4.08 4.69; C37 -2.74 -1.68 3.20; H38 -3.68 -2.25 3.06; H39 -2.66 -0.96 2.37; H40 -2.82 -1.13 4.14; Cl41 0.90 1.19 2.37; Ta42 1.61 -3.51 1.73; C43 -0.12 -5.27 2.20; H44 0.34 -4.81 3.10; H45 -1.20 -5.21 2.37; H46 0.18 -6.33 2.25; C47 2.94 -1.56 2.27; H48 3.83 -2.07 2.66; H49 3.37 -0.62 1.83; H50 2.37 -1.16 3.11; C51 2.33 -3.75 3.89; H52 1.91 -4.63 4.40; H53 2.13 -2.88 4.53; H54 3.42 -3.89 3.88; Cl55 2.83 -5.85 2.12; Al(s) 0.38 0.38 0.07; Ta(s) 2.24 -3.92 -1.21; Al(s) 0.08 -2.22 -0.92; Al(s) 2.51 -1.35 0.13; Al(s) 2.08 -6.43 0.04; Al(s) -0.27 -4.80 0.17"}}, "notes": ["Whatever has over nine atoms other than H is in a wider cell than the rest. Each energy is taken against its own cell's clean slab."], "doubts": ["Some of these results are doubtful; see the notes after them."], "notes_on_the_results": {"doubts": ["Al(CH3CH(CH2)CH3)2Cl* has a pose 0.11 eV lower in rev-vdW-DF2 that counts as broken, though its Al–C distance is only 2.76 Å, so its energy depends on where a bond is taken to end."]}, "run_times": ["a search for a fragment's poses with the learned potential PET-MAD (153 atoms): 1,219 s on 16 vCPUs (AMD EPYC).", "a search for a step's saddles with the learned potential PET-MAD (167 atoms): 3,914 s on 16 vCPUs (AMD EPYC).", "rev-vdW-DF2 search for a saddle and its ends in our DFT code, with the learned potential PET-MAD choosing the steps, 2 runs (167 atoms): 1,496 to 4,201 s each on 16 vCPUs (AMD EPYC).", "rev-vdW-DF2 relaxation of a slab in our DFT code (112 atoms): 74 s on 16 vCPUs (AMD EPYC).", "rev-vdW-DF2 single point on a slab in our DFT code, with a search for lower electronic states, 2 runs (112 atoms): 42 to 542 s each on 16 vCPUs (AMD EPYC, Intel Xeon).", "r²SCAN+rVV10 single point on a slab in our DFT code, with a search for lower electronic states, 2 runs (112 to 167 atoms): 634 to 738 s each on 16 vCPUs (Intel Xeon).", "optB88-vdW single point on a slab in our DFT code, with a search for lower electronic states, 2 runs (112 to 167 atoms): 218 to 254 s each on 16 vCPUs (Intel Xeon).", "RPBE single point on a slab in our DFT code, with a search for lower electronic states, 2 runs (112 to 167 atoms): 93 to 137 s each on 16 vCPUs (AMD EPYC, Intel Xeon).", "searches for saddles and their ends with a learned potential, and not DFT (167 atoms): 61 s on one shared H100.", "a run of our DFT code that needed more memory (167 atoms): 307 s on 16 vCPUs (Intel Xeon).", "rev-vdW-DF2 single point on a slab in our DFT code, with a search for lower electronic states (167 atoms): 394 s on 32 vCPUs (Intel Xeon).", "rev-vdW-DF2 force constants of an adsorbate by finite differences in our DFT code, 10 runs (167 atoms): 1,059 to 4,078 s each on 16 vCPUs (AMD EPYC, Intel Xeon)."]}